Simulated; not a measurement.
{"formula": "Li5ReN4", "space_group": "Pmmn", "property": "effective masses", "method": {"name": "r²SCAN without spin–orbit coupling or phonons, as the bare bands' conductivity masses, averaged over each edge's carriers at 300 K", "program": "The DFT code and BoltzTraP2 26.3.1", "known_error": "In our tests against HSE06 with spin–orbit coupling, r²SCAN's mean masses were 8% off for the electrons of 12 semiconductors and 13% off for the holes of nine, which were mostly too light."}, "notes": ["A carrier's mass is the harmonic mean over directions.", "The distance to the next band is the least at one k-point, among the states within 0.1 eV of the edge.", "The remaining notes are on the crystal's structure and ground state.", "The gap in r²SCAN is typically 20 to 30% too narrow, by our tests."], "structure": {"origin_choice": 2, "cell": {"a": 6.602, "b": 6.683, "c": 4.866}, "sites": [["Li", "2a", 0.25, 0.25, 0.1983], ["Li", "8g", 0.0127, 0.5514, 0.2553], ["Re", "2b", 0.25, 0.75, 0.7775], ["N", "4e", 0.25, 0.5219, 0.9815], ["N", "4f", 0.5204, 0.25, 0.427]], "relaxed_in": "r²SCAN", "starting_structure": "a calculated one from the Materials Project"}, "values": {"electron_mass_mₑ": 2.0, "electron_masses_by_direction_mₑ": {"along b": 1.4, "along a": 1.9, "along c": 3.4}, "electron_density_of_states_mass_mₑ": 2.1, "effective_density_of_conduction_states_at_300_K_per_cm3": 7.7e+19, "conduction_bottom_at": "Γ", "distance_to_the_next_conduction_band_eV": 0.28, "hole_mass_mₑ": 2.2, "hole_masses_by_direction_mₑ": {"along b": 1.5, "along a": 1.9, "along c": 5.6}, "hole_density_of_states_mass_mₑ": 2.9, "effective_density_of_valence_states_at_300_K_per_cm3": 1.2e+20, "valence_top_at": "Γ", "distance_to_the_next_valence_band_eV": 0.0}, "ground_state": {"method": "r²SCAN", "program": "dft", "energy_above_hull_meV_per_atom": 0, "magnetic_order": "none"}, "run_times": {"this_property": ["r²SCAN single point with band energies, 5 runs (20 atoms, 48 k-points): from 8 s to 10 s (both of those: bands at 320 k-points) on 16 vCPUs (AMD EPYC), summing to 45 s.", "BoltzTraP2, band interpolation and Boltzmann transport (20 atoms, 10 bands, 548 irreducible k-points): 6 s on 4 vCPUs (AMD EPYC).", "Together these used 12 vCPU-minutes."]}}